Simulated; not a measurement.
{"formula": "ZrZnGe", "space_group": "I4/mmm", "property": "optical response and colour of a metal", "method": {"name": "r²SCAN", "program": "dft", "known_error": "In our tests on 21 metals, its reflectance near 633 nm missed the measured one by 4 percentage points in the median, but by 19 to 28 in copper, TiN and AuAl₂, and in an earlier test by 38 in VN."}, "notes": ["The spectrum is that of independent particles, without local fields or spin–orbit coupling. The free electrons' damping isn't calculated, but taken as 0.1 eV. The transitions between bands are smeared by 0.1 eV, and their lifetimes, which would smooth peaks and dips, are left out.", "A reflectance is a flat surface's at normal incidence, and the colour is that of its mirror reflection in daylight. They and ε are means over polarisations. The film is free-standing and has that mean ε, and the sunlight is AM1.5G. The sphere is far smaller than the wavelength, and a value for a range is a mean over photon energy.", "The lowest plasmon is taken as the first energy at which ε₁ rises through zero with an ε₂ under 2, or under 5 if that zero is sharp. The strongest peak of energy loss can lie far higher. Over 8 eV ε₁ often grazes zero, so the plasmon can be many eV wide, and another zero could have counted. Its energy hasn't been tested against measurement."], "caution": "The crystal's structure or ground state is in some doubt; see the notes after the results.", "structure": {"cell": {"a": 3.89, "c": 13.758}, "sites": [["Zr", "4e", 0, 0, 0.1629], ["Zn", "4c", 0, 0.5, 0], ["Ge", "4e", 0, 0, 0.3601]], "relaxed_in": "r²SCAN", "starting_structure": "a guess, made by putting other elements into another crystal's structure, and relaxing or resizing it with learned potentials"}, "values": {"unscreened_plasma_energy_of_free_electrons_eV": 4.16, "least_unscreened_plasma_energy_over_polarisations_eV": 3.09, "polarisation_of_plasmon_and_onset": "across c", "lowest_plasmon_eV": 16.76, "interband_onset_eV": null, "reflectance_percent": {"450 nm": 47, "550 nm": 46, "633 nm": 47, "650 nm": 48}, "permittivity_at_633_nm": {"ε1": 4.9, "ε2": 17}, "interband_ε2": {"0.5 eV": 32, "0.75 eV": 24, "1 eV": 23, "1.25 eV": 23, "1.5 eV": 21, "2 eV": 17, "3 eV": 17, "5 eV": 14}, "colour_CIELAB": {"L*": 74, "a*": 1, "b*": -1, "C*": 1}, "sunlight_absorbed_by_an_opaque_piece_percent": 48, "daylight_through_a_10_nm_film_percent": 26, "width_of_hyperbolic_range_eV": 0.0, "absorption_of_a_small_sphere_in_water_um2_per_um3": {"400 to 700 nm": 12, "700 to 1350 nm": 6.0}, "mean_interband_ε2_from_800_to_2500_nm": 24}, "ground_state": {"method": "r²SCAN", "program": "dft", "energy_above_hull_meV_per_atom": 0, "magnetic_order": "none"}, "notes_on_the_results": {"notes": ["The free electrons' plasma energy is 4.16 eV (4.6 across c and 3.1 along c). The plasmon is given for light polarised across c, where the crystal conducts best. That polarisation's ε₁ first rises through zero at 1.19 eV, but with an ε₂ of 21 that is too damped to count as a plasmon. The lowest zero that is sharp, or has little loss, is the plasmon at 16.76 eV.", "Up to 8 eV, the mean ε₂ of the transitions between bands has a local peak of 17 at 4.5 eV. For light polarised across c, the ε₂ of the transitions between bands is already over 1 at 0.3 eV, the lowest energy that is looked at, so no onset is given. A clear window, in which it stays under 1 just above the plasmon, is looked for only where the plasmon lies under 5 eV.", "At 633 nm, depending on the polarisation, it reflects 44% across c and 53% along c, a contrast of 9 points.", "The absorption of a small sphere of it in water has no strong, clear peak between 0.5 and 5 eV, but rises to 39 μm² per μm³ by 5 eV. The sphere's plasmon needs ε₁ near −3.5 and a small ε₂.", "From 0.51 eV to 1.19 eV, ε₁ is negative for one polarisation and positive for another, and that is the widest of several such stretches. But to count as hyperbolic it has to be larger in size than ε₂ in both, and no such range is 0.05 eV wide. Within that stretch it comes nearest at 0.79 eV, where ε is −17 + 28i across c and 16 + 27i along c.", "The remaining notes are on the crystal's structure and ground state.", "Learned potentials relaxed some other structures of this formula and put them higher, and DFT didn't calculate them, so one may still be lower."]}, "run_times": {"this_property": ["r²SCAN single point with independent-particle optics (6 atoms, 576 k-points, 42 empty bands): 5.3 min on 4 vCPUs (AMD EPYC)."]}}